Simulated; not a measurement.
{"formula": "Sn4Se5S", "space_group": "C2/m", "property": "relaxed structure and formation energy", "method": {"name": "r²SCAN+rVV10", "program": "dft"}, "notes": ["A learned potential took the relaxation's first steps, and DFT finished it. No distortion of lower symmetry was looked for, except any that an order of spins or orbitals brings, so the crystal may be unstable against one.", "The values with spin–orbit coupling rest on a further run, with no atom moved. All the others leave it out.", "The hull is built from a list of measured and predicted phases of these elements, in the same method. Most of those were relaxed by a learned potential and then loosely by DFT, which in a few left the potential's cell as it was.", "The states at the Fermi level are averaged over about 0.1 eV.", "A label such as Sn1 counts that element's sites, in the structure's order.", "The formation energy is relative to grey Sn, trigonal Se and orthorhombic S₈.", "Our list of phases has no other structure of this formula, so none was compared."], "values": {"formation_energy_eV_per_atom": -0.395, "energy_above_hull_meV_per_atom": 75, "cohesive_energy_eV_per_atom": 3.44, "band_gap_eV": 0.0, "states_at_fermi_level_per_eV_per_atom": 0.28, "unenhanced_sommerfeld_coefficient_mJ_per_K2_per_mol_of_atoms": 0.67, "density_g_per_cm3": 5.62, "volume_Å3_per_atom": 26.66, "magnetic_order": "none", "formation_energy_with_spin_orbit_eV_per_atom": -0.388, "band_gap_with_spin_orbit_eV": 0.0, "states_at_fermi_level_with_spin_orbit_per_eV_per_atom": 0.28, "dimensions_of_bonding": 3, "is_polar": false, "nearest_neighbours_Å": {"Sn–Se": 2.71, "Sn–S": 2.83}, "neighbours": {"Sn1": "5 Se (3 at 2.73 and 2 at 2.79 Å) and 1 S at 2.83 Å [SnSe₅S octahedron]", "Sn2": "4 Se (1 at 2.71, 2 at 2.78 and 1 at 2.97 Å) and 2 S at 2.87 Å [SnSe₄S₂ octahedron, angles 86 to 96°]", "Se1": "4 Sn at 2.78 Å", "Se2": "4 Sn (1 at 2.73, 2 at 2.79 and 1 at 2.97 Å)", "Se3": "3 Sn (1 at 2.71 and 2 at 2.73 Å)", "S": "6 Sn (2 at 2.83 and 4 at 2.87 Å)"}, "shortest_distances_of_other_pairs_Å": {"Sn–Sn": 3.9}, "lowest_mixture_of_other_formulas": [{"formula": "SnSe2", "space_group": "P-3m1", "share_of_atoms": 0.45, "formation_energy_eV_per_atom": -0.443, "structure_is_from": "the Materials Project"}, {"formula": "SnSe", "space_group": "Pnma", "share_of_atoms": 0.4, "formation_energy_eV_per_atom": -0.478, "structure_is_from": "the Materials Project"}, {"formula": "SnS2", "space_group": "P-3m1", "share_of_atoms": 0.15, "formation_energy_eV_per_atom": -0.521, "structure_is_from": "the Materials Project"}], "energy_above_that_mixture_meV_per_atom": 75}, "structure": {"cell": {"a": 17.268, "b": 3.898, "c": 8.157, "beta": 103.74}, "sites": [["Sn", "4i", 0.1686, 0, 0.5807], ["Sn", "4i", 0.4915, 0, 0.2385], ["Se", "2a", 0, 0, 0], ["Se", "4i", 0.3315, 0, 0.6638], ["Se", "4i", 0.3305, 0, 0.1837], ["S", "2c", 0, 0, 0.5]], "relaxed_in": "r²SCAN+rVV10", "before_relaxation": {"source": "a calculated one from the Alexandria database", "space_group": "C2/m", "cell": {"a": 17.507, "b": 3.924, "c": 8.467, "beta": 101.39}, "sites": [["Sn", "4i", 0.1659, 0, 0.5761], ["Sn", "4i", 0.4963, 0, 0.2401], ["Se", "2a", 0, 0, 0], ["Se", "4i", 0.3282, 0, 0.6584], ["Se", "4i", 0.3366, 0, 0.1975], ["S", "2c", 0, 0, 0.5]]}}, "notes_on_the_results": {"notes": ["Through its 5 Se and 1 S, Sn1 shares edges with 8 Sn, and corners with 2 Sn (Sn–S/Se–Sn 179 to 180°). Through its 4 Se and 2 S, Sn2 shares edges with 8 Sn, and corners with 5 Sn (Sn–Se/S–Sn 179 to 180°).", "No moments survive from a start with parallel spins.", "Its electrons could fill whole bands, but these overlap the next by at least 0.77 eV."], "on_the_method": {"known_error": "On compounds with a large volume per atom in our tests, it missed measured formation enthalpies by 0.06 eV per atom and volumes by 1.7% on average. Its competing phases and elements may have used any of our builds. Put on one zero, their energies agreed within 0.13 meV per atom in nine of ten, but about one magnetic run in fifty ended in another state."}}, "run_times": {"relaxation_and_ground_state": ["The learned potential PET-MAD, first guess at the structure, which DFT may not use (10 atoms): 12 s on 4 vCPUs (AMD EPYC).", "r²SCAN+rVV10 single point, 2 runs (10 atoms): 12 s (135 k-points, light settings) and 16 s (36 k-points, spin-polarised) on 4 vCPUs (AMD EPYC).", "r²SCAN+rVV10 single point, 2 runs (10 atoms): 9 s (135 k-points, spin-polarised, light settings) and 13 s (405 k-points) on 16 vCPUs (AMD EPYC).", "r²SCAN+rVV10 relaxation (10 atoms, 160 k-points, 10 steps): 34 s on 16 vCPUs (AMD EPYC).", "r²SCAN+rVV10 single point with band energies (10 atoms, 160 k-points, bands at 239 k-points): 12 s on 16 vCPUs (AMD EPYC).", "r²SCAN+rVV10 single point with density of states (10 atoms, 80 k-points, 640-point k-mesh for the density of states): 15 s on 16 vCPUs (AMD EPYC).", "r²SCAN+rVV10+SOC single point with density of states (10 atoms, 80 k-points, 640-point k-mesh for the density of states): 29 s on 16 vCPUs (AMD EPYC).", "Together these used 33 vCPU-minutes."]}}